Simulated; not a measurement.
{"formula": "LaCu3Fe4O12", "space_group": "Im-3", "property": "lattice thermal conductivity", "of": {"temperature_K": 600}, "method": {"name": "the phonons' Boltzmann equation with three-phonon, four-phonon and isotope scattering but none by spins, and wave-like tunnelling between branches, on forces from r²SCAN+U", "program": "The DFT code, phono3py 4.13 and FourPhonon 1.3, with our own scripts for the force constants and the isotopes' scattering", "known_error": "In our test of r²SCAN near 300 K on 44 crystals that are bonded in three dimensions, it lay typically 13% above single crystals' measured values and 50% above polycrystals', and one in ten was off by a factor of 2. None of those was a metal or a magnet, or held hydrogen. Our tests used an earlier version of our scripts."}, "notes": ["The conductivity is a mean over directions, for the perfect lattice as it is at 0 K, whether or not that survives to this temperature.", "The force constants were fitted to the forces in 26 randomly displaced supercells, with Born charges found by perturbation theory with PBEsol+U, on the crystal as relaxed in that, with a U of 3.5 eV on Fe.", "The forces are those of the antiferromagnetic state that was calculated, at 0 K. Heat that the spins carry is left out, and so is their scattering of phonons. That scattering would lower the lattice's part, above all where the spins are disordered. In our test at 300 K, MnF₂, MnO and MnTe, and NiO and Fe₂O₃ with a U, came out at 0.7 to 1.4 times their measured conductivities, but Cr₂O₃ at 3.4 times.", "The strongest bonds set the cubic forces' share, which says little of a loosely held atom.", "The carriers' medians are weighted by the heat that each mode carries, and that of the free path needn't be the product of the other two. These medians follow whichever modes still carry the heat, so more scattering can raise them.", "Branches are counted from the lowest at each wavevector.", "The phonons' mesh has 343 wavevectors, and a listed mode's share of the heat is that of all its equivalent wavevectors together. The modes nearest Γ also stand for the longer waves that the mesh misses, so their shares, and those of the lowest frequencies, depend on the mesh.", "Tunnelling between branches is in the conductivity, and is left out of the shares of the heat and of the medians.", "The grains' walls are taken to scatter every phonon.", "The heat capacity and the diffusivity too are the vibrations' alone.", "Wavevectors q are in the reciprocal axes of the conventional cell.", "The remaining notes are on the crystal's structure and ground state.", "The measured crystal that matches it was made under high pressure, and may be only metastable at normal pressure.", "In our tests on oxides, the gap in r²SCAN with a U missed measured ones by 0.5 eV on average, and was about as often too wide as too narrow.", "r²SCAN+U can choose the wrong magnetic order, or give one to a crystal that really has none."], "structure": {"cell": {"a": 7.425}, "sites": [["La", "2a", 0, 0, 0], ["Cu", "6b", 0, 0.5, 0.5], ["Fe", "8c", 0.25, 0.25, 0.25], ["O", "24g", 0, 0.1673, 0.313]], "relaxed_in": "r²SCAN+U (U = 2.5 eV on Fe)", "starting_structure": "a measured one from the Crystallography Open Database"}, "values": {"conductivity_W_per_m_K": 6.4, "isotopically_pure_conductivity_W_per_m_K": 6.4, "conductivity_in_100_nm_grains_W_per_m_K": 4.3, "frequency_below_which_heat_is_carried_in_100_nm_grains_cm-1": {"50%": 89, "90%": 237}, "percent_of_heat_by_the_lowest_three_branches_in_100_nm_grains": 71, "lattice_thermal_diffusivity_mm2_per_s": 1.7, "isochoric_heat_capacity_MJ_per_m3_K": 3.77, "heat_carriers": {"median_free_path_nm": 37, "median_speed_km_per_s": 3.8, "median_lifetime_ps": 10, "percent_of_heat_capacity_that_carries_half_the_heat": 0.38}, "frequency_below_which_heat_is_carried_cm-1": {"50%": 66, "90%": 201}, "percent_of_heat_by_frequency_cm-1": {"0 to 50": 20, "50 to 100": 50, "100 to 150": 13, "150 to 200": 6, "200 to 250": 5, "250 to 300": 1, "over 300": 4}, "percent_of_heat_by_branch": {"1": 18, "2": 39, "3": 25, "4": 1, "5": 0, "6": 1, "7 to 60": 17}, "modes_that_carry_the_most_heat": [{"branch": 3, "at": "q = (1/7, 1/7, 0)", "equivalent_wavevectors": 12, "frequency_cm-1": 67, "speed_km_per_s": 7.1, "lifetime_ps": 16, "percent_of_heat": 17.8}, {"branch": 2, "at": "q = (1/7, 1/7, 0)", "equivalent_wavevectors": 12, "frequency_cm-1": 37, "speed_km_per_s": 4.0, "lifetime_ps": 45, "percent_of_heat": 15.9}, {"branch": 3, "at": "q = (2/7, 1/7, 1/7)", "equivalent_wavevectors": 24, "frequency_cm-1": 110, "speed_km_per_s": 5.4, "lifetime_ps": 5.3, "percent_of_heat": 5.0}, {"branch": 1, "at": "q = (1/7, 1/7, 0)", "equivalent_wavevectors": 12, "frequency_cm-1": 36, "speed_km_per_s": 3.9, "lifetime_ps": 14, "percent_of_heat": 4.5}, {"branch": 2, "at": "q = (2/7, 1/7, 1/7)", "equivalent_wavevectors": 24, "frequency_cm-1": 63, "speed_km_per_s": 3.8, "lifetime_ps": 9.6, "percent_of_heat": 4.5}, {"branch": 2, "at": "q = (2/7, 0, 0)", "equivalent_wavevectors": 6, "frequency_cm-1": 52, "speed_km_per_s": 4.0, "lifetime_ps": 27, "percent_of_heat": 3.9}, {"branch": 1, "at": "q = (2/7, 0, 0)", "equivalent_wavevectors": 6, "frequency_cm-1": 51, "speed_km_per_s": 3.9, "lifetime_ps": 25, "percent_of_heat": 3.5}, {"branch": 1, "at": "q = (2/7, 1/7, 1/7)", "equivalent_wavevectors": 24, "frequency_cm-1": 61, "speed_km_per_s": 3.5, "lifetime_ps": 7.0, "percent_of_heat": 2.9}], "heat_capacity_weighted_anharmonic_linewidth_percent_of_frequency": 2.9, "cubic_forces_at_classical_thermal_displacements_percent_of_harmonic": 20, "four_phonon_percent_of_heat_carrying_phonons_scattering": 6, "tunnelling_percent_of_conductivity": 10}, "ground_state": {"method": "r²SCAN+U", "program": "dft", "energy_above_hull_meV_per_atom": 0, "magnetic_order": "antiferromagnetic"}, "notes_on_the_results": {"notes": ["The isotopes' scattering is by Tamura's formula, with each atom's density of modes from our own sum over 16,666 wavevectors, in place of phono3py's widths. The Boltzmann equation's time includes two further solutions that were made as checks.", "The conductivity may not be converged, since the mesh of phonons has only 343 wavevectors.", "The conductivity would be 5% higher without four-phonon scattering, and 1% higher in the relaxation-time approximation.", "Our own correction for the longest sound waves, which phono3py's mesh samples poorly, gives 18% of the conductivity.", "Tunnelling isn't calculated again for the mean values without four-phonon scattering, with one isotope of each element and in grains, but is held at 0.67 W/(m K).", "By the fitted force constants, the lowest optical mode at Γ is 121 cm⁻¹, with 60% of its kinetic energy on La, 22% on Fe and 12% on Cu; and the lowest mode of the waves that double the cell, at N, is 94 cm⁻¹, moving the atoms mostly across the wavevector, with 66% of its kinetic energy on La and 18% on Fe.", "A separate calculation of its harmonic spectrum, by frozen waves, found no imaginary mode at its own wavevectors."]}, "run_times": {"this_property": ["Drawing of randomly displaced supercells: 3 s on 4 vCPUs (AMD EPYC).", "r²SCAN+U single point, 30 runs (spin-polarised): from 66 s (120 atoms, 6 k-points) to 8.6 min (200 atoms, 12 k-points) on 16 vCPUs (AMD EPYC), summing to 72 min.", "PBEsol+U single point (40 atoms, 3×3×3 k-mesh, spin-polarised): 16 s on 4 vCPUs (AMD EPYC).", "PBEsol+U single point, 2 runs (40 atoms, spin-polarised): 14 s (5×5×5 k-mesh) and 18 s (128 k-points) on 16 vCPUs (AMD EPYC).", "PBEsol+U relaxation (40 atoms, 54 k-points, spin-polarised, 5 steps): 21 s on 16 vCPUs (Intel Xeon).", "PBEsol+U single point with band energies, 2 runs (40 atoms, 5×5×5 k-mesh, spin-polarised): 18 s (bands at 12 k-points) and 25 s (bands at 32 k-points) on 16 vCPUs.", "PBEsol+U DFPT permittivity and Born charges with their ground state (40 atoms, 5×5×5 k-mesh, 8×8×8 k-mesh for the field's response in a reduced basis, spin-polarised): 7.1 min on 32 vCPUs (AMD EPYC).", "phono3py and FourPhonon, phonon Boltzmann transport with three-phonon scattering and randomly sampled four-phonon processes, after a fit of force constants to given forces (20 atoms, 343 three-phonon q-points): 3.8 min on 16 vCPUs (Intel Xeon).", "Together these used 24 vCPU-hours."]}}